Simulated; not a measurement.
{"formula": "Rb2LaYSe4", "space_group": "P2/m", "property": "band gap", "method": {"name": "HSE06, without phonons or spin–orbit coupling, but for the values that name the coupling", "program": "dft", "known_error": "In our tests on 150 semiconductors to which it gave 1 to 4 eV, HSE06 missed the measured gap by 0.3 eV on average, and was up to about 1 eV too narrow in ionic ones."}, "notes": ["The change that spin–orbit coupling makes to the gap is from HSE06 made self-consistent with it.", "In our tests on 16 gaps under 4 eV, HSE06 with the coupling was 0.2 eV narrower than measured on average, and it can be 1 eV narrower in an ionic crystal.", "Coordinates of k are in the reciprocal axes of the conventional cell."], "structure": {"cell": {"a": 7.489, "b": 4.32, "c": 8.277, "beta": 107.5}, "sites": [["Rb", "1a", 0, 0, 0], ["Rb", "1e", 0.5, 0.5, 0], ["La", "1f", 0, 0.5, 0.5], ["Y", "1g", 0.5, 0, 0.5], ["Se", "2m", 0.2455, 0, 0.7032], ["Se", "2n", 0.2771, 0.5, 0.301]], "relaxed_in": "r²SCAN+rVV10", "starting_structure": "a calculated one from the Alexandria database"}, "values": {"band_gap_eV": 2.84, "gap_type": "indirect, but nearly direct", "valence_top_at": "Γ", "conduction_bottom_at": "zone-boundary point k = (0.5, 0.5, −0.5)", "least_direct_gap_eV": 2.85, "least_direct_gap_at": "Γ", "band_gap_with_spin_orbit_eV": 2.69, "least_direct_gap_with_spin_orbit_eV": 2.71}, "ground_state": {"method": "r²SCAN+rVV10", "program": "dft", "energy_above_hull_meV_per_atom": 9, "band_gap_eV": 2.38, "magnetic_order": "none"}, "run_times": {"this_property": ["HSE06 single point with band energies, 2 runs (8 atoms): 12 s (48 k-points, bands at 5 k-points) and 12 s (16 k-points, bands at 1 k-point) on 16 vCPUs (Intel Xeon).", "r²SCAN+SOC single point with band energies (8 atoms, 32 k-points, with a search for the band edges over many further k-points): 10 s on 16 vCPUs (Intel Xeon).", "HSE06+SOC single point (8 atoms, 16 k-points): 96 s on 16 vCPUs (Intel Xeon).", "r²SCAN single point, 2 runs (8 atoms): 10 s (36 k-points) and 33 s (160 k-points) on 4 vCPUs (Intel Xeon).", "r²SCAN single point with band energies, 2 runs (8 atoms, 36 k-points): 17 s (bands at 20 k-points) and 28 s (bands at 100 k-points) on 4 vCPUs (Intel Xeon).", "Together these used 41 vCPU-minutes."]}}